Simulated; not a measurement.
{"material": "amorphous Nb₂O₅ on monolayer MoS₂", "family": "amorphous insulators on monolayer channels", "design": {"channel": "MoS2", "host": "Nb", "guest": null, "share": 0.3, "nitrogen": 0}, "what": "one periodic stack of amorphous Nb₂O₅ and monolayer MoS₂, with two interfaces", "formula": "Mo12Nb32H8O84S24", "method": "A stack is periodic, with one perfect trigonal prismatic sheet of 12 formula units between the two faces of a film of the insulator. The film was melted and quenched alone by the learned potential PET-MAD, with every mass set to 25 u, and four hydrogens on each face, which extra anions balance (two H₂O in an oxide). Restraints kept it within 21 Å, the anions apart, and each hydrogen on an anion near its face. That potential, with D3's dispersion, laid the sheet on the film and set the stack's height. Then r²SCAN+rVV10 relaxed its atoms for up to about eight steps at Γ, and r²SCAN at one other k-point lined up the sheet and the film's middle by the potentials at their atoms. The insulator's edges are medians over 6 cells of the glass alone, which PET-MAD quenched and r²SCAN relaxed. They are from PBE0 with 1/ε∞ of exact exchange, in one snapshot of PET-MAD's zero-point and 300 K vibrations. The sheet is cut from the 2H crystal, as r²SCAN+rVV10 relaxes that. Its edges are the free sheet's in HSE06, each moved as spin–orbit coupling moves r²SCAN's. The code is our DFT code, but for the crystal, the spin–orbit shifts and the glass's ε∞, which are VASP's.", "check_against_measurements": {"summary": "This method failed its check, against 20 barriers for holes by photoemission on MoS₂ and WS₂ of one or more layers. A change of insulator was 1.31 eV off (root mean square), where 0.5 was allowed and predicting no change gives 1.28. The values were 1.0 eV off, and the worst, one each of TiO₂ and ZnO, 2.5 eV. Three changes of channel on silica were 0.95 eV off, against 0.57. Six conduction edges by internal photoemission were from 0.4 eV too low to 1.4 eV too high. These figures are from before hydrogen was tethered to the anions in the melt. The channel's gap, which the barrier for electrons subtracts, is unchecked, as are the density, the permittivity and the bonds.", "properties": {}}, "caveats": ["The barriers rest on the dipoles of the film's faces, which the potential and the assumed amount of hydrogen set, and the standard errors leave that out. The potential feels no long-range field, and nothing keeps a film unpolarised. So a stack's barriers are for the film's middle, between faces whose own can differ by 2 eV. An insulator that is grown on a sheet may meet it quite differently, and its screening of the sheet's gap isn't included.", "A stack has a gap if r²SCAN gives it over 0.3 eV at its one k-point. The others are averaged in, and the mean is unsound if they are the majority.", "By our own rule, a cell is partly crystallised if its cations' strongest Bragg peak is over half a perfect crystal's. Glassy ones have 0.15 to 0.4 of it, and some lie between.", "The hybrid's gaps of these glasses can miss those of real films by about 2 eV either way. Silica's is 9.9 eV against a measured 8.9 (Afanas'ev and Stesmans, 2000).", "The quick quench leaves defects in some films, such as molecules of water, or silicon with under four anions."], "this_stack": {"electron_barrier_ev": 0.77, "hole_barrier_ev": 2.41, "r2scan_gap_at_one_k_point_ev": 2.038}, "mean_of_all_stacks": {"electron_barrier_ev": 0.379, "hole_barrier_ev": 2.801, "percent_with_a_gap": 100.0}, "partly_crystallised": false, "strongest_bragg_peak_of_the_cations": 0.291, "closest_pair_across_without_hydrogen": {"atoms": "S–O", "angstrom": 2.89}, "hydrogens_on_no_anion": 0, "oxygens_with_two_or_more_hydrogens": 1, "quench_ps": 13.8, "structure_from_learned_potential": {"lattice_angstrom": [[11.0, 0.0, 0.0], [-5.5, 9.526, 0.0], [0.0, 0.0, 26.411]], "sites_fractional": [["Mo", 0.1534, 0.6594, 0.0605], ["S", 0.8213, 0.3274, 0.0006], ["S", 0.8197, 0.3282, 0.118], ["Mo", 0.3207, 0.9936, 0.0598], ["S", 0.9884, 0.6606, 0.0009], ["S", 0.9865, 0.66, 0.1189], ["Mo", 0.1554, 0.1598, 0.0596], ["S", 0.8215, 0.826, 0.0012], ["S", 0.8225, 0.8279, 0.119], ["Mo", 0.3212, 0.4926, 0.0605], ["S", 0.9884, 0.1605, 0.0009], ["S", 0.989, 0.1602, 0.1184], ["Mo", 0.487, 0.8255, 0.0599], ["S", 0.1532, 0.4927, 0.002], ["S", 0.1533, 0.4926, 0.1194], ["Mo", 0.4874, 0.3265, 0.0596], ["S", 0.1547, 0.9933, 0.0009], ["S", 0.155, 0.994, 0.1187], ["Mo", 0.6555, 0.6599, 0.0606], ["S", 0.3212, 0.3273, 0.0009], ["S", 0.3212, 0.3253, 0.1187], ["Mo", 0.8218, 0.993, 0.0596], ["S", 0.4899, 0.6599, 0.0022], ["S", 0.4885, 0.6605, 0.1193], ["Mo", 0.6537, 0.1604, 0.0593], ["S", 0.3196, 0.8253, 0.0016], ["S", 0.3211, 0.8275, 0.119], ["Mo", 0.8204, 0.4938, 0.0595], ["S", 0.4868, 0.16, 0.0005], ["S", 0.4879, 0.1604, 0.1184], ["Mo", 0.9886, 0.8272, 0.0599], ["S", 0.6538, 0.494, 0.0011], ["S", 0.6542, 0.4924, 0.1188], ["Mo", 0.9868, 0.3264, 0.0601], ["S", 0.6541, 0.992, 0.0008], ["S", 0.6532, 0.9928, 0.1177], ["Nb", 0.0271, 0.9431, 0.5467], ["O", 0.6171, 0.5949, 0.7916], ["O", 0.1486, 0.818, 0.7722], ["Nb", 0.5625, 0.1505, 0.7621], ["O", 0.7308, 0.2622, 0.4256], ["O", 0.8449, 0.2461, 0.3305], ["Nb", 0.4157, 0.0998, 0.534], ["O", 0.3121, 0.2012, 0.2636], ["O", 0.9822, 0.4395, 0.3846], ["O", 0.1206, 0.4312, 0.2813], ["O", 0.4791, 0.134, 0.7006], ["Nb", 0.6134, 0.5026, 0.343], ["O", 0.0349, 0.629, 0.4596], ["Nb", 0.018, 0.0236, 0.7008], ["O", 0.5073, 0.8177, 0.3561], ["O", 0.5275, 0.3713, 0.4123], ["O", 0.7939, 0.5689, 0.7166], ["O", 0.1521, 0.6882, 0.554], ["O", 0.0048, 0.6553, 0.6459], ["O", 0.6934, 0.5368, 0.6194], ["O", 0.8044, 0.1595, 0.2048], ["O", 0.2318, 0.2227, 0.8155], ["Nb", 0.3427, 0.8299, 0.3483], ["O", 0.2792, 0.5095, 0.8084], ["O", 0.9002, 0.7969, 0.588], ["O", 0.3911, 0.1695, 0.6036], ["O", 0.3109, 0.891, 0.6422], ["Nb", 0.9186, 0.6967, 0.443], ["O", 0.2761, 0.4297, 0.5307], ["O", 0.5853, 0.2896, 0.537], ["O", 0.878, 0.8367, 0.6896], ["O", 0.5913, 0.2987, 0.3326], ["O", 0.3471, 0.7506, 0.2667], ["Nb", 0.8556, 0.6783, 0.6506], ["O", 0.791, 0.9836, 0.8726], ["O", 0.7683, 0.5724, 0.4869], ["O", 0.0146, 0.6422, 0.3042], ["O", 0.2806, 0.9309, 0.3029], ["O", 0.5452, 0.1207, 0.2597], ["Nb", 0.9857, 0.453, 0.3114], ["O", 0.4518, 0.9663, 0.5532], ["O", 0.5546, 0.5414, 0.5388], ["Nb", 0.2514, 0.3426, 0.2841], ["O", 0.8834, 0.6233, 0.8291], ["O", 0.5817, 0.9972, 0.7921], ["O", 0.1292, 0.9257, 0.8583], ["O", 0.3299, 0.5427, 0.9136], ["O", 0.1697, 0.6583, 0.8615], ["O", 0.0293, 0.3727, 0.5594], ["Nb", 0.1021, 0.2897, 0.5115], ["O", 0.4368, 0.8478, 0.8903], ["O", 0.8684, 0.4947, 0.5658], ["O", 0.8101, 0.5932, 0.3849], ["O", 0.2129, 0.9854, 0.5378], ["O", 0.7428, 0.1958, 0.7288], ["Nb", 0.1676, 0.5933, 0.4241], ["O", 0.0083, 0.981, 0.7721], ["Nb", 0.1281, 0.3285, 0.7999], ["Nb", 0.3161, 0.7612, 0.5891], ["O", 0.0315, 0.8217, 0.3884], ["Nb", 0.6065, 0.9587, 0.8583], ["O", 0.6013, 0.7613, 0.4649], ["Nb", 0.9295, 0.7464, 0.3273], ["O", 0.8188, 0.8606, 0.3627], ["O", 0.2682, 0.8145, 0.41], ["O", 0.2252, 0.6053, 0.6302], ["O", 0.9871, 0.1472, 0.3781], ["O", 0.6366, 0.3316, 0.7902], ["O", 0.4558, 0.4404, 0.3027], ["Nb", 0.5526, 0.207, 0.4041], ["O", 0.101, 0.3917, 0.4484], ["O", 0.9041, 0.0965, 0.6765], ["O", 0.5439, 0.7465, 0.8376], ["O", 0.0011, 0.3811, 0.769], ["O", 0.6476, 0.1321, 0.8869], ["O", 0.2283, 0.6204, 0.3549], ["O", 0.4887, 0.0446, 0.363], ["O", 0.8395, 0.3818, 0.2585], ["O", 0.7331, 0.0258, 0.4074], ["O", 0.3065, 0.6477, 0.4703], ["O", 0.3185, 0.469, 0.2263], ["Nb", 0.0291, 0.5132, 0.5975], ["Nb", 0.0804, 0.7485, 0.8323], ["O", 0.1174, 0.0136, 0.639], ["O", 0.227, 0.0841, 0.7215], ["Nb", 0.4506, 0.606, 0.5034], ["O", 0.7503, 0.6217, 0.2954], ["O", 0.4448, 0.7183, 0.5602], ["O", 0.3962, 0.4829, 0.4444], ["Nb", 0.6878, 0.4794, 0.5483], ["O", 0.9519, 0.8601, 0.4842], ["O", 0.0187, 0.252, 0.8576], ["O", 0.7633, 0.016, 0.2858], ["Nb", 0.9267, 0.2662, 0.7089], ["Nb", 0.9225, 0.0377, 0.3181], ["O", 0.0348, 0.1137, 0.5511], ["O", 0.9023, 0.1801, 0.4802], ["O", 0.3892, 0.0803, 0.7987], ["Nb", 0.3987, 0.1291, 0.304], ["Nb", 0.6517, 0.8341, 0.3983], ["O", 0.1994, 0.2102, 0.4642], ["Nb", 0.3176, 0.3104, 0.4119], ["Nb", 0.2005, 0.0491, 0.7968], ["Nb", 0.3423, 0.647, 0.8637], ["O", 0.4352, 0.1156, 0.4626], ["Nb", 0.7317, 0.5306, 0.7816], ["Nb", 0.7361, 0.1845, 0.2683], ["O", 0.3317, 0.1646, 0.3674], ["O", 0.2381, 0.3563, 0.3567], ["O", 0.0944, 0.2391, 0.7337], ["Nb", 0.8957, 0.2325, 0.4156], ["Nb", 0.3084, 0.0526, 0.657], ["O", 0.9563, 0.3871, 0.6571], ["O", 0.9846, 0.9108, 0.2903], ["O", 0.0687, 0.177, 0.2776], ["O", 0.5867, 0.6312, 0.3764], ["H", 0.3324, 0.6573, 0.2595], ["H", 0.8157, 0.0783, 0.2031], ["H", 0.2899, 0.7671, 0.2431], ["H", 0.4112, 0.4922, 0.2151], ["H", 0.6137, 0.1688, 0.913], ["H", 0.8107, 0.9079, 0.87], ["H", 0.9425, 0.158, 0.8667], ["H", 0.5789, 0.6931, 0.8163]]}, "structure_after_r2scan": {"lattice_angstrom": [[11.0, 0.0, 0.0], [-5.5, 9.526, 0.0], [0.0, 0.0, 26.411]], "sites_fractional": [["Mo", 0.1521, 0.6695, 0.0611], ["S", 0.8197, 0.3371, 0.001], ["S", 0.8189, 0.3384, 0.119], ["Mo", 0.3193, 0.0033, 0.0608], ["S", 0.9869, 0.6708, 0.0013], ["S", 0.985, 0.6698, 0.1198], ["Mo", 0.1536, 0.1699, 0.0603], ["S", 0.8194, 0.8365, 0.0015], ["S", 0.8201, 0.8374, 0.12], ["Mo", 0.3192, 0.5032, 0.0608], ["S", 0.9861, 0.1701, 0.0013], ["S", 0.9876, 0.1702, 0.1191], ["Mo", 0.4854, 0.8361, 0.0609], ["S", 0.1522, 0.5034, 0.002], ["S", 0.1522, 0.5027, 0.1202], ["Mo", 0.4861, 0.3368, 0.0604], ["S", 0.1533, 0.0032, 0.0013], ["S", 0.1531, 0.0037, 0.1199], ["Mo", 0.6531, 0.6705, 0.0611], ["S", 0.3196, 0.3372, 0.0014], ["S", 0.3196, 0.3362, 0.1196], ["Mo", 0.8194, 0.0031, 0.0605], ["S", 0.4871, 0.6708, 0.0024], ["S", 0.4858, 0.6697, 0.1202], ["Mo", 0.6529, 0.1702, 0.0603], ["S", 0.3183, 0.8358, 0.002], ["S", 0.3188, 0.8366, 0.1202], ["Mo", 0.8192, 0.5039, 0.0601], ["S", 0.4858, 0.1697, 0.0013], ["S", 0.4866, 0.1705, 0.1197], ["Mo", 0.9865, 0.8372, 0.0606], ["S", 0.6522, 0.5042, 0.0013], ["S", 0.6527, 0.503, 0.1197], ["Mo", 0.9857, 0.3369, 0.0607], ["S", 0.6521, 0.0019, 0.0015], ["S", 0.6515, 0.0026, 0.1192], ["Nb", 0.0309, 0.9434, 0.5497], ["O", 0.6136, 0.5811, 0.7932], ["O", 0.1538, 0.8174, 0.7727], ["Nb", 0.5598, 0.1429, 0.7629], ["O", 0.7277, 0.2485, 0.4245], ["O", 0.8696, 0.237, 0.3285], ["Nb", 0.4179, 0.0978, 0.5337], ["O", 0.3089, 0.1966, 0.2615], ["O", 0.975, 0.4342, 0.3859], ["O", 0.1218, 0.4267, 0.2774], ["O", 0.4758, 0.1293, 0.7019], ["Nb", 0.6179, 0.496, 0.345], ["O", 0.0342, 0.6277, 0.4595], ["Nb", 0.0151, 0.0174, 0.7005], ["O", 0.4954, 0.8038, 0.3539], ["O", 0.5256, 0.361, 0.414], ["O", 0.7886, 0.5617, 0.7158], ["O", 0.1523, 0.6884, 0.554], ["O", 0.0057, 0.6505, 0.647], ["O", 0.687, 0.5328, 0.6191], ["O", 0.8113, 0.1733, 0.2057], ["O", 0.2196, 0.2169, 0.8155], ["Nb", 0.3359, 0.8234, 0.3444], ["O", 0.2771, 0.5085, 0.8068], ["O", 0.9011, 0.7915, 0.5884], ["O", 0.3939, 0.1679, 0.6048], ["O", 0.3096, 0.8876, 0.6426], ["Nb", 0.9222, 0.7017, 0.4434], ["O", 0.2754, 0.4268, 0.53], ["O", 0.5837, 0.2895, 0.5352], ["O", 0.8783, 0.8297, 0.6887], ["O", 0.5969, 0.2912, 0.3346], ["O", 0.3416, 0.7452, 0.2646], ["Nb", 0.8535, 0.6703, 0.6501], ["O", 0.7978, 0.9803, 0.8648], ["O", 0.7724, 0.5784, 0.4883], ["O", 0.0172, 0.6452, 0.3062], ["O", 0.28, 0.9309, 0.2999], ["O", 0.548, 0.1223, 0.2602], ["Nb", 0.9972, 0.4553, 0.3127], ["O", 0.4566, 0.9679, 0.5545], ["O", 0.5514, 0.5392, 0.5375], ["Nb", 0.2513, 0.3383, 0.2852], ["O", 0.8873, 0.6214, 0.8271], ["O", 0.5677, 0.9847, 0.7924], ["O", 0.1265, 0.923, 0.8579], ["O", 0.3309, 0.5335, 0.9121], ["O", 0.1767, 0.661, 0.8622], ["O", 0.0295, 0.375, 0.5566], ["Nb", 0.1025, 0.2869, 0.5108], ["O", 0.4457, 0.8418, 0.8929], ["O", 0.8661, 0.4941, 0.5672], ["O", 0.8108, 0.594, 0.3864], ["O", 0.2156, 0.9829, 0.5402], ["O", 0.7391, 0.1835, 0.7286], ["Nb", 0.1615, 0.5875, 0.4227], ["O", 0.0043, 0.972, 0.7713], ["Nb", 0.1245, 0.3294, 0.7995], ["Nb", 0.3156, 0.7589, 0.5895], ["O", 0.0304, 0.8263, 0.389], ["Nb", 0.6093, 0.9509, 0.8575], ["O", 0.5995, 0.7589, 0.4633], ["Nb", 0.9284, 0.7472, 0.3272], ["O", 0.8123, 0.855, 0.3609], ["O", 0.2598, 0.8048, 0.4063], ["O", 0.2252, 0.601, 0.6295], ["O", 0.9919, 0.1373, 0.3824], ["O", 0.6448, 0.3247, 0.7909], ["O", 0.4544, 0.4204, 0.3076], ["Nb", 0.549, 0.1948, 0.4036], ["O", 0.1004, 0.385, 0.4471], ["O", 0.9016, 0.089, 0.6751], ["O", 0.545, 0.7418, 0.8354], ["O", 0.9981, 0.3793, 0.7665], ["O", 0.6571, 0.1269, 0.8848], ["O", 0.2142, 0.6074, 0.3523], ["O", 0.4822, 0.0326, 0.3618], ["O", 0.84, 0.3845, 0.2662], ["O", 0.7317, 0.019, 0.4025], ["O", 0.3044, 0.6418, 0.4677], ["O", 0.3428, 0.4863, 0.234], ["Nb", 0.0285, 0.5114, 0.5971], ["Nb", 0.0836, 0.7464, 0.8325], ["O", 0.1159, 0.0095, 0.6379], ["O", 0.2231, 0.0802, 0.7213], ["Nb", 0.4492, 0.6052, 0.5014], ["O", 0.7489, 0.6155, 0.2961], ["O", 0.4423, 0.7169, 0.5581], ["O", 0.3968, 0.4779, 0.4435], ["Nb", 0.6861, 0.4797, 0.5479], ["O", 0.9595, 0.8632, 0.4868], ["O", 0.0177, 0.2623, 0.8584], ["O", 0.7534, 0.0107, 0.2848], ["Nb", 0.9223, 0.2588, 0.7074], ["Nb", 0.9151, 0.0402, 0.3202], ["O", 0.0385, 0.1148, 0.5521], ["O", 0.8992, 0.1722, 0.4802], ["O", 0.3869, 0.0844, 0.7992], ["Nb", 0.3992, 0.1288, 0.3021], ["Nb", 0.6442, 0.8255, 0.3955], ["O", 0.2048, 0.2089, 0.4648], ["Nb", 0.3179, 0.3061, 0.411], ["Nb", 0.197, 0.0462, 0.7972], ["Nb", 0.3456, 0.643, 0.864], ["O", 0.4315, 0.1036, 0.4624], ["Nb", 0.7325, 0.5233, 0.7816], ["Nb", 0.7395, 0.1831, 0.2694], ["O", 0.333, 0.1601, 0.3666], ["O", 0.2334, 0.3527, 0.3561], ["O", 0.0844, 0.2297, 0.7344], ["Nb", 0.8973, 0.2262, 0.4156], ["Nb", 0.3074, 0.0495, 0.657], ["O", 0.9534, 0.3794, 0.655], ["O", 0.9782, 0.9111, 0.2912], ["O", 0.0663, 0.1744, 0.2801], ["O", 0.5842, 0.6245, 0.3759], ["H", 0.3344, 0.6554, 0.2553], ["H", 0.8583, 0.1193, 0.2028], ["H", 0.2962, 0.7699, 0.2386], ["H", 0.4404, 0.5141, 0.2287], ["H", 0.6378, 0.1782, 0.91], ["H", 0.8259, 0.9103, 0.863], ["H", 0.9447, 0.1662, 0.8668], ["H", 0.5782, 0.6847, 0.8158]]}, "definitions": "The barrier for holes is the channel's valence edge less the insulator's, and that for electrons is the insulator's conduction edge less the channel's. By our own rule, the glass's valence edge passes over one filled level for every 20 anions, which in oxides usually puts it 0.2 to 0.7 eV under the highest, and with nitrogen can put it further. Its conduction edge passes over up to as many empty levels that are spread over fewer than ten atoms.", "run_times": ["r²SCAN and HSE06 on the channel in our DFT code, 2 runs (3 to 12 atoms): 8 to 30 s each on 16 vCPUs (AMD EPYC, Intel Xeon).", "melt, quench and vibrations of the glass with PET-MAD, 6 runs (98 atoms): 1,696 to 1,790 s each on 4 vCPUs (Intel Xeon).", "r²SCAN relaxation of the glass in our DFT code, 6 runs (98 atoms): 217 to 749 s each on 16 vCPUs (AMD EPYC, Intel Xeon).", "levels of the glass in our DFT code, once with HSE06 and twice with dielectric-dependent PBE0, 6 runs (98 atoms): 242 to 459 s each on 16 vCPUs (AMD EPYC).", "melt and quench of the film with PET-MAD, 16 runs (124 atoms): 790 to 2,065 s each on 4 vCPUs (AMD EPYC, Intel Xeon).", "relaxation of the sheet on the film with PET-MAD and D3, 16 runs (160 atoms): 297 to 2,039 s each on 4 vCPUs (AMD EPYC, Intel Xeon).", "r²SCAN+rVV10 relaxation of the stack in our DFT code, 16 runs (160 atoms): 59 to 132 s each on 16 vCPUs (AMD EPYC, Intel Xeon)."]}